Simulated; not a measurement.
{"formula": "Sr2Pt3Sn", "space_group": "R-3m", "property": "orbital make-up of the electronic states", "method": {"name": "r²SCAN, with Löwdin's projections of the states", "program": "our DFT code", "known_error": "In our tests on 61 crystals, our DFT code and VASP agreed within 0.05 eV on a centre and 1 point on a share nine times in ten, but another choice of orbitals often changes a share by 10 to 60% of itself, and typically moves a centre by 0.1 eV, or by 0.3 for an early metal's d and 0.7 for a metal's p."}, "notes": ["Our DFT code projects the states on free atoms' orbitals, made orthogonal by Löwdin's method, and our own script averages over energy, so counts and shares are approximate.", "A shell's centre is the mean energy of the middle 80% of its filled states, over all its element's atoms, and its marks are the means around their 10% and 90% points. Its count includes its share of the bonds, so a formally empty shell has one too.", "Energies are from the Fermi level, and states are counted down to −12 eV, or −17 for Sn 5s and Sn 5p. A shell may have gaps between its marks, so its centre is a mean and needn't be a level. Weight in a distant band can pull a mark far out, and the centre too.", "Densities of states are of both spins, and are converged to about 5%, except beside narrow peaks and in dips. Those at the Fermi level are averaged over about 0.1 eV, so beside a steep edge they take in its tail.", "The rest of the states lies in shells that aren't named, such as most elements' outer s, or in no orbital, as between the atoms. Most metals' empty p shells aren't projected on, so their neighbours' counts and shares take in part of that weight.", "The empty d shell of Sr is projected on for the shares, and not for the counts.", "The d shell of Sr is wide enough to take in part of the neighbours' states, so its weight at the Fermi level can be too high.", "These states are calculated without spin–orbit coupling, which would split Pt 5d and Sn 5p."], "values": {"filled_shells": {"Pt 5d": {"electrons_per_atom": 9.2, "centre_eV": -3.21, "lower_mark_eV": -4.7, "upper_mark_eV": -1.7}, "Sn 5s": {"electrons_per_atom": 1.5, "centre_eV": -8.07, "lower_mark_eV": -9.5, "upper_mark_eV": -2.1}, "Sn 5p": {"electrons_per_atom": 3.1, "centre_eV": -3.5, "lower_mark_eV": -6.1, "upper_mark_eV": -0.6}}, "states_at_the_fermi_level_per_eV_per_atom": 0.51, "mean_states_per_eV_per_atom_in_ranges_from_the_fermi_level": {"−1.5 to 0 eV": 0.41, "−0.3 to 0 eV": 0.42, "0 to 0.3 eV": 0.49, "0 to 1.5 eV": 0.43}, "shares_at_the_fermi_level_percent": {"Pt 5d": 30, "Sr 4d": 29, "Sn 5p": 15, "Sn 5s": 3, "the rest": 23}, "states_at_the_fermi_level_per_eV_per_atom_of_its_element": {"Sr 4d": 0.45, "Pt 5d": 0.3, "Sn 5s": 0.095, "Sn 5p": 0.45}}, "structure": {"cell": {"a": 5.804, "c": 13.217}, "sites": [["Sr", "6c", 0, 0, 0.3769], ["Pt", "9d", 0.5, 0, 0.5], ["Sn", "3a", 0, 0, 0]], "relaxed_in": "r²SCAN", "starting_structure": "a calculated one from the Alexandria database"}, "ground_state": {"method": "r²SCAN", "program": "our DFT code", "energy_above_hull_meV_per_atom": 55, "magnetic_order": "none"}, "notes_on_the_results": {"notes": ["Within 1.5 eV of the Fermi level the density of states, per eV and atom and averaged over about 0.1 eV, is highest (0.55) at the lower end of that range. Within 1.5 eV of the Fermi level it is lowest (0.28) at −0.95 eV."]}, "run_times": {"this_property": ["Our DFT code, r²SCAN single point with density of states, 2 runs (6 atoms, 8×8×8 k-mesh, 14×14×14 k-mesh for the density of states): 14 to 15 s each on 16 vCPUs (AMD EPYC).", "Of these, the runs added for the analysis of the shells (methods run: r²SCAN) used 4.0 vCPU-minutes.", "Of these, the runs added for the analysis of the Fermi level (methods run: r²SCAN) used 3.7 vCPU-minutes.", "A calculation may also rest on runs that weren't added for it."]}}